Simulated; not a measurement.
{"formula": "La3AmZr4O14", "space_group": "R-3m", "property": "relaxed structure and formation energy", "method": {"name": "r²SCAN", "program": "dft", "known_error": "On compounds of Pa to Cm in our tests, with or without rVV10, it missed over 50 measured formation enthalpies by 0.07 to 0.08 eV per atom and 147 volumes by 2.2% on average."}, "notes": ["DFT took every step of the relaxation. No distortion of lower symmetry was looked for, except any that an order of spins or orbitals brings, so the crystal may be unstable against one.", "The values with spin–orbit coupling rest on a further run, with no atom moved and the spins started along c. All the others leave it out. With Pa to Cm we haven't tested the coupling's effect on the formation energy against measurement, and it can differ much between functionals and between programs.", "The hull is built from a list of measured and predicted phases of these elements, in the same method. Most of those were relaxed by a learned potential and then loosely by DFT, which in a few left the potential's cell as it was.", "In our tests the cohesive energies of 22 transition metals missed by 0.4 eV per atom on average, and a compound carries its elements' errors in proportion.", "In our tests the cohesive energies of Th to Cm missed by up to 1 eV per atom.", "The density takes Am's mass number as 243.", "A label such as Zr1 counts that element's sites, in the structure's order.", "Our list of phases has no other structure of this formula, so none was compared.", "Nearly all the compounds of Am from which the hull is built are copies of like elements' compounds, so a missing competing phase is likelier than usual.", "A partly filled 5f shell has several states in r²SCAN, and a calculation can end in one that is up to 0.1 eV per atom above the lowest, with another gap and another ranking of the magnetic orders. In our tests against measurement, r²SCAN bound trivalent americium too weakly, by about 0.8 eV for each Am atom, and tetravalent by 0.4. So it can make americium divalent where it really isn't.", "The moments on americium are the spins alone, without the orbital moment. In trivalent americium, the usual kind, the orbital moment cancels the spin, so americium may really have no moment.", "Americium has no stable isotope, so this crystal is radioactive.", "With spin–orbit coupling a gap in r²SCAN is usually too narrow, so it needn't be nearer the real one than the gap without.", "r²SCAN can choose the wrong magnetic order, or give one to a crystal that really has none."], "caution": "Some of these results are doubtful; see the notes after them.", "structure": {"cell": {"a": 7.62, "c": 18.666}, "sites": [["La", "9d", 0.5, 0, 0.5], ["Am", "3a", 0, 0, 0], ["Zr", "3b", 0, 0, 0.5], ["Zr", "9e", 0.5, 0, 0], ["O", "6c", 0, 0, 0.1222], ["O", "18h", 0.1381, 0.8619, 0.444], ["O", "18h", 0.1389, 0.8611, 0.694]], "relaxed_in": "r²SCAN", "before_relaxation": {"source": "a guess, made by putting other elements into another crystal's structure, with its cell estimated from like compounds, by learned potentials and a fit to DFT's volumes", "space_group": "R-3m", "cell": {"a": 7.61, "c": 18.666}, "sites": [["La", "9d", 0.5, 0, 0.5], ["Am", "3a", 0, 0, 0], ["Zr", "3b", 0, 0, 0.5], ["Zr", "9e", 0.5, 0, 0], ["O", "6c", 0, 0, 0.1223], ["O", "18h", 0.1386, 0.8614, 0.4442], ["O", "18h", 0.1397, 0.8603, 0.6936]]}}, "values": {"formation_energy_eV_per_atom": -3.735, "energy_above_hull_meV_per_atom": 1, "cohesive_energy_eV_per_atom": 7.22, "band_gap_eV": 0.88, "gap_is_direct": false, "least_direct_gap_eV": 0.9, "density_g_per_cm3": 6.63, "volume_Å3_per_atom": 14.22, "magnetic_order": "ferromagnetic", "kind_of_order_is_decided_in_this_method": false, "net_moment_μB_per_formula_unit": 6.0, "formation_energy_with_spin_orbit_eV_per_atom": -3.741, "band_gap_with_spin_orbit_eV": 0.76, "dimensions_of_bonding": 3, "is_polar": false, "nearest_neighbours_Å": {"Zr–O": 2.1, "Am–O": 2.28, "La–O": 2.35}, "neighbours": {"La": "8 O (2 at 2.35 and 6 at 2.63 Å)", "Am": "8 O (2 at 2.28 and 6 at 2.62 Å, the nearest two 180° apart)", "Zr1 and Zr2": "6 O at 2.10 Å [ZrO₆ octahedron, angles 82 to 98°]", "O1": "1 Am at 2.28 Å and 3 La at 2.35 Å", "O2": "2 Zr at 2.10 Å (130° apart) and 2 La at 2.63 Å", "O3": "2 Zr at 2.10 Å (130° apart), 1 Am at 2.62 Å and 1 La at 2.63 Å"}, "shortest_distances_of_other_pairs_Å": {"La–La": 3.81, "La–Am": 3.81, "La–Zr": 3.81, "Am–Zr": 3.81, "Zr–Zr": 3.81}, "lowest_mixture_of_other_formulas": [{"formula": "La2Zr2O7", "space_group": "Fd-3m", "share_of_atoms": 0.75, "formation_energy_eV_per_atom": -3.801, "structure_is_from": "the Materials Project"}, {"formula": "Am2Zr2O7", "space_group": "Fd-3m", "share_of_atoms": 0.25, "formation_energy_eV_per_atom": -3.545, "structure_is_by_analogy": true}], "energy_above_that_mixture_meV_per_atom": 1}, "notes_on_the_results": {"notes": ["Through its 8 O, La shares edges with 4 La, 2 Am and 6 Zr. Through its 8 O, Am shares edges with 6 La and 6 Zr. Through its 6 O, Zr1 shares edges with 6 La, and corners with 6 Zr (Zr–O–Zr 130°). Through its 6 O, Zr2 shares edges with 4 La and 2 Am, and corners with 6 Zr (Zr–O–Zr 130°).", "The formation energy is relative to double hcp La, distorted double hcp Am (antiferromagnetic in r²SCAN, unlike the real metal), ω-Zr (lower in r²SCAN than its usual form) and O₂ molecules.", "The relaxed crystal is itself among the listed phases, one built by analogy with a form of La₃NdZr₄O₁₄.", "The magnetic order is undecided, since the lowest states are too close to rank with confidence. The spins lie 7.6 Å or more apart and hardly couple, so they would be paramagnetic at all but the lowest temperatures.", "The band gap is indirect, from a point near k = (0.19, 0.14, 0.05) to the zone-boundary point k = (0, 0, 1.5). Both edges of the gap belong to the majority spin. The least direct gap within one spin lies at Γ. r²SCAN puts the filled 5f levels of americium too high and the empty ones too low, so the real gap may be much wider than r²SCAN's, as it was by 1.5 to 2 eV in our tests of three dioxides. Here k is in the reciprocal axes of the conventional cell."]}, "run_times": {"relaxation_and_ground_state": ["r²SCAN single point, 2 runs (22 atoms, spin-polarised): 22 s (4×4×4 k-mesh, light settings) and 33 s (3×3×3 k-mesh) on 4 vCPUs (AMD EPYC).", "r²SCAN single point, 6 runs (spin-polarised): from 30 s to 75 s (both of those: 44 atoms, 32 k-points, light settings) on 16 vCPUs (Intel Xeon), summing to 4.7 min.", "r²SCAN relaxation (22 atoms, 4×4×4 k-mesh, spin-polarised, 5 steps): 66 s on 16 vCPUs (Intel Xeon).", "r²SCAN single point with band energies, 3 runs (22 atoms, spin-polarised): from 23 s (50 k-points, bands at 13 k-points) to 53 s (128 k-points, bands at 61 k-points) on 16 vCPUs (Intel Xeon), summing to 2.0 min.", "r²SCAN+SOC single point with band energies, 2 runs (22 atoms, 50 k-points): 2.5 min (bands at 13 k-points) and 6.1 min (with a search for the band edges over many further k-points) on 16 vCPUs (Intel Xeon).", "Together these used 4.4 vCPU-hours."]}}